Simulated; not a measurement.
{"compound": "Al2(tBu)4(C2H5N2)(NH2)", "formula": "C18H43Al2N3", "g_per_mol": 355.5, "ligands_with_charges_guessed_from_their_bond_lengths": {"tBu": "C[C-](C)C, bound by 1 C", "C2H5N2": "C=N[N-]C, bound by 2 N to 2 metal atoms", "NH2": "[NH2-], bound by 1 N to 2 metal atoms"}, "crystal": "The start is a measured structure (at 110 K, Werner Uhl et al., 2009, doi:10.1021/ic8016134; COD 4301212). As it's used here, it's in P2_1/c and is made of molecules, with 4 C18H43Al2N3 in a primitive cell.", "method": "Plane-wave PAW DFT in VASP 6.6.1, at 520 eV, without spin–orbit coupling. rev-vdW-DF2 relaxed the crystal, with its cell and in its starting symmetry unless a mode at Γ proved clearly unstable, and the free molecule. r²SCAN-D4, r²SCAN+rVV10 and, in all but the dearest crystals, PBE0-D4 are single points on those structures. The compound is taken to stay this crystal and to evaporate whole: melting, other crystal forms, the loss of a ligand and decomposition weren't calculated, so a value doesn't show that it can be sublimed. Each molecule is in a cube that keeps it over 9 Å from its images, with a dipole correction. The crystal's k-mesh is 2×2×2 for its energies, in a primitive cell of 11.9×13.6×14.1 Å, and repeats over at least 10.5 Å for its relaxation. PBE0's exact exchange is cut off at 7 Å in both phases. No larger or smaller molecule was tried in the vapour. Its vibrations weren't calculated, so it has no vapour pressure, and the crystal's stability is untested.", "known_errors": ["In a check against measurements, rev-vdW-DF2 met our marks for enthalpies and temperatures, but missed our mark for changes between like compounds. They're mostly halides, carbonyls, cyclopentadienyls and β-diketonates, with no amide or alkoxide. Some vibrations, single points and gases' shapes were redone after its first scores.", "On 69 measured crystals the enthalpy's mean error was 13% in rev-vdW-DF2, 13% in r²SCAN-D4, 19% in r²SCAN+rVV10 and 11% in PBE0-D4, with biases of +8%, +3%, +17% and +3%. Part of that is the measurements', as two of one compound differ by 13% on average, in the 39 that have several. In rev-vdW-DF2 the change between 92 like pairs was off by 14 kJ/mol (81% of its mean size), with the right sign in 40 of the 53 changes of 10 kJ/mol or more.", "On 29, the kelvins at which a measured pressure is reached were off by 8%, 12%, 8% and 12%, in that order of methods, and the pressures by a mean 1.0, 1.6, 1.0 and 1.7 powers of ten. For the 16 metal-organics, hypothetical packings included, log10 of the calculated pressure over the measured one averaged +1.2, +1.9, +0.1 and +2.4, and 9 M(acac)3's entropies of sublimation were 12 to 20% too high, which r²SCAN+rVV10's high enthalpies offset.", "Hypothetical packings were off by 24% in 25 enthalpies and 15% in 6 temperatures, in rev-vdW-DF2. The worst temperature, ZrBr4's, was off by -44%.", "A second DFT program, our DFT code, repeated 44 early crystals' static energies on the same structures. It differed by a mean 1.5% in r²SCAN+rVV10, but was always lower in rev-vdW-DF2: by 4 to 7% for compounds with carbon, and by up to 18% for halides.", "In small crystals, 680 eV (six tested) or finer grids (five) moved the static energies by 0.6% at most. Another 3 Å on the least vacuum and the mesh's least repeat (eleven) moved them by up to 0.3%, or 2% in SbI3. A larger cell for the vibrations moved six crystals' entropies by up to 1.6%, and their lowest optical modes by up to 7%, but in 39 whose first cell had forces of over 0.04 eV/Å it moved the entropy by up to 6%, and in 17 of those a low mode by 10 to 58%. ", "For a random 30 early molecules of over 35 atoms, a longer search of the gas's shapes, from another seed, gained at most 0.6 kJ/mol (0.3% of the static energy). "], "spin": {"net_unpaired_electrons": "0", "about": "No other spin of the crystal's own molecule was calculated."}, "sublimation": [{"change": "Al2(tBu)4(C2H5N2)(NH2), crystal → Al2(tBu)4(C2H5N2)(NH2), gas", "static_energy_kJ_per_mol": {"rev-vdW-DF2": 129.3, "r²SCAN-D4": 115.4, "r²SCAN+rVV10": 135.4, "PBE0-D4": 102.0, "range": "33.4 kJ/mol, 28% of their mean size"}, "enthalpy_at_298_K_kJ_per_mol_guessed_as_2RT_less": {"rev-vdW-DF2": 124.4, "r²SCAN-D4": 110.5, "r²SCAN+rVV10": 130.4, "PBE0-D4": 97.1, "range": "33.3 kJ/mol, 29% of their mean size"}}], "parts_of_the_first_static_energy_kJ_per_mol": {"parting_the_rigid_molecules_in_rev-vdW-DF2": 135.6, "their_relaxing_in_the_gas_in_rev-vdW-DF2": -6.3, "the_D4_term_of_r²SCAN-D4": 79.3, "the_D4_term_of_PBE0-D4": 121.2}, "in_rev-vdW-DF2": {"mean_bonds_Å": {"measured": {"Al–N": 1.942, "Al–C": 2.003}, "relaxed_crystal": {"Al–N": 1.962, "Al–C": 2.018}, "gas": {"Al–N": 1.962, "Al–C": 2.016}}, "crystal": {"density_g_per_cm3": 1.055, "short_contacts_between_molecules_Å": {"C···H": 2.75, "H···H": 2.19, "C···C": 3.56}, "space_group": "P2_1/c", "hall_symbol": "-P 2ybc", "cell_Å_and_degrees": [11.939, 13.62, 14.052, 90.0, 101.471, 90.0], "fractional_sites": "Al 0.3425 0.6044 0.6755; Al 0.1507 0.4937 0.7722; N 0.2947 0.4681 0.6352; N 0.1979 0.4368 0.6617; N 0.2448 0.6135 0.7719; C 0.3470 0.4207 0.5760; C 0.1491 0.3467 0.6167; C 0.5816 0.6209 0.6548; C 0.5557 0.5186 0.7942; C 0.5331 0.7001 0.8012; C 0.3317 0.7965 0.5815; C 0.1525 0.6990 0.5408; C 0.3186 0.6543 0.4679; C 0.1768 0.3062 0.8727; C 0.3420 0.4180 0.9183; C 0.1639 0.4485 0.9809; C 0.9614 0.6112 0.8061; C 0.9107 0.4355 0.7692; C 0.9365 0.5489 0.6367; C 0.5105 0.6097 0.7343; C 0.2833 0.6924 0.5606; C 0.2111 0.4141 0.8926; C 0.9817 0.5226 0.7436; H 0.4241 0.4544 0.5603; H 0.3180 0.3504 0.5430; H 0.1288 0.3533 0.5366; H 0.0697 0.3313 0.6422; H 0.2070 0.2829 0.6353; H 0.6736 0.6284 0.6884; H 0.5580 0.6860 0.6084; H 0.5747 0.5556 0.6073; H 0.6494 0.5247 0.8207; H 0.5402 0.4503 0.7513; H 0.5174 0.5097 0.8588; H 0.4878 0.6963 0.8626; H 0.5087 0.7698 0.7625; H 0.6257 0.7052 0.8337; H 0.2986 0.8458 0.5191; H 0.4257 0.7990 0.5931; H 0.3063 0.8301 0.6457; H 0.1201 0.7315 0.6023; H 0.1117 0.6265 0.5250; H 0.1207 0.7469 0.4770; H 0.2851 0.7039 0.4057; H 0.2840 0.5806 0.4467; H 0.4123 0.6515 0.4745; H 0.2108 0.2606 0.9377; H 0.2115 0.2749 0.8123; H 0.0833 0.2956 0.8562; H 0.3748 0.4924 0.9399; H 0.3811 0.3935 0.8573; H 0.3754 0.3691 0.9809; H 0.0700 0.4416 0.9690; H 0.1857 0.5255 0.0009; H 0.1996 0.4032 0.0456; H 0.9929 0.5987 0.8844; H 0.8687 0.6281 0.7960; H 0.0030 0.6785 0.7857; H 0.9342 0.4144 0.8464; H 0.9196 0.3697 0.7251; H 0.8184 0.4546 0.7544; H 0.8430 0.5632 0.6232; H 0.9509 0.4897 0.5867; H 0.9771 0.6159 0.6155; H 0.2929 0.6251 0.8403; H 0.1930 0.6743 0.7585"}, "gas": {"Al2(tBu)4(C2H5N2)(NH2)": {"search": "The learned potential OrbMol-v2 relaxed 32 shaken starts, with any groups turned, and no other isomer tried. DFT relaxed the shape that it has in the crystal's start, and the potential's lowest. They ended within 0.3 kJ/mol.", "ligand_atoms_at_bonding_distance": "Al has 2 C and 2 N (×2)", "dipole_D": 1.52, "structure_Å": "Al -1.116 -1.203 0.009; Al 1.257 1.017 -0.030; N -1.568 0.726 0.246; N -0.582 1.594 -0.057; N 0.812 -0.901 -0.072; C -2.801 1.073 0.508; C -0.957 2.992 -0.083; C -3.024 -2.364 1.996; C -0.794 -1.747 2.890; C -1.017 -3.713 1.373; C -0.847 -2.708 -2.471; C -2.064 -0.539 -2.713; C -3.185 -2.481 -1.643; C 2.934 2.775 1.661; C 1.002 1.724 2.815; C 3.006 0.354 2.233; C 1.567 0.890 -2.960; C 3.661 0.837 -1.613; C 2.423 2.981 -1.942; C -1.527 -2.286 1.653; C -1.841 -1.748 -1.791; C 2.089 1.493 1.752; C 2.260 1.468 -1.718; H -3.142 2.107 0.517; H -3.508 0.271 0.716; H -1.735 3.190 -0.848; H -0.067 3.587 -0.329; H -1.350 3.336 0.895; H -3.632 -2.755 1.166; H -3.433 -1.381 2.285; H -3.184 -3.038 2.863; H -0.968 -2.410 3.763; H -1.146 -0.741 3.172; H 0.301 -1.692 2.754; H 0.065 -3.739 1.150; H -1.541 -4.188 0.526; H -1.176 -4.363 2.258; H -1.254 -3.066 -3.439; H -0.635 -3.602 -1.859; H 0.117 -2.221 -2.703; H -2.430 -0.874 -3.706; H -1.141 0.036 -2.885; H -2.819 0.154 -2.307; H -3.957 -1.847 -1.174; H -3.101 -3.403 -1.044; H -3.573 -2.775 -2.641; H 3.361 3.026 2.655; H 2.338 3.647 1.339; H 3.780 2.674 0.962; H 0.344 0.851 2.945; H 0.361 2.587 2.568; H 1.461 1.935 3.804; H 3.809 0.125 1.512; H 2.451 -0.581 2.428; H 3.498 0.627 3.191; H 1.438 -0.206 -2.911; H 2.166 1.093 -3.872; H 0.571 1.335 -3.120; H 3.620 -0.260 -1.485; H 4.245 1.246 -0.772; H 4.246 1.028 -2.538; H 3.029 3.175 -2.851; H 2.929 3.484 -1.103; H 1.451 3.481 -2.100; H 1.285 -1.385 0.701; H 1.198 -1.319 -0.927"}}}, "run_times": ["r²SCAN single point on a molecule, to choose its spin, in VASP (66 atoms): 66 s on 16 vCPUs (AMD EPYC).", "rev-vdW-DF2 relaxation of a crystal and its cell in VASP (264 atoms): 526 s on 32 vCPUs (AMD EPYC).", "single points on a crystal, up to r²SCAN+rVV10, in VASP (264 atoms): 858 s on 32 vCPUs (AMD EPYC).", "single points on a crystal, up to PBE0, in VASP (264 atoms): 11,517 s on 32 vCPUs (AMD EPYC).", "rev-vdW-DF2 single point on a molecule in its crystal's shape, in VASP (66 atoms): 192 s on 16 vCPUs (Intel Xeon).", "a search of a molecule's shapes, with the learned potential OrbMol-v2 (66 atoms): 256 s on 8 vCPUs (AMD EPYC).", "rev-vdW-DF2 relaxation of a molecule in VASP, 2 runs (66 atoms): 916 to 1,566 s each on 16 vCPUs (AMD EPYC).", "single points on a molecule, up to r²SCAN+rVV10, in VASP (66 atoms): 659 s on 16 vCPUs (AMD EPYC).", "single points on a molecule, up to PBE0, in VASP (66 atoms): 398 s on 16 vCPUs (Intel Xeon)."]}